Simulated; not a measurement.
{"formula": "TlAgPuCl5", "space_group": "C2/c", "property": "effective masses", "method": {"name": "r²SCAN+rVV10 without spin–orbit coupling or phonons, as the bare bands' conductivity masses, averaged over each edge's carriers at 300 K", "program": "The DFT code and BoltzTraP2 26.3.1"}, "notes": ["A carrier's mass is the harmonic mean over directions.", "The distance to the next band is the least at one k-point, among the states within 0.1 eV of the edge.", "A density-of-states mass is that of one band with both spins which would hold as many carriers.", "The moments are held in their order, which a real crystal may have lost at 300 K. Another order, even of nearly the same energy, can halve or double a heavy mass.", "Values are capped at 50 mₑ. A heavier mass is only rough, and the interpolation's noise can make it far too light.", "In reality an actinide's 5f bands are much changed by spin–orbit coupling and by correlation, which are left out, so the figures for any edge that is made of them are only a rough guide.", "Coordinates of k are in the reciprocal axes of the conventional cell.", "The remaining notes are on the crystal's structure and ground state.", "A partly filled 5f shell has several states in r²SCAN, and a calculation can end in one that is up to 0.1 eV per atom above the lowest, with another gap and another ranking of the magnetic orders.", "r²SCAN puts the filled 5f levels of plutonium too high and the empty ones too low, so the real gap may be much wider than r²SCAN's, as it was by 1.5 to 2 eV in our tests of three dioxides.", "With spin–orbit coupling a gap in r²SCAN+rVV10 is usually too narrow, so it needn't be nearer the real one than the gap without.", "r²SCAN+rVV10 can choose the wrong magnetic order, or give one to a crystal that really has none."], "caution": "Some of these results are doubtful; see the notes after them.", "structure": {"cell": {"a": 8.448, "b": 11.701, "c": 9.723, "beta": 105.47}, "sites": [["Tl", "4e", 0, 0.3784, 0.25], ["Ag", "4e", 0, 0.6539, 0.25], ["Pu", "4a", 0, 0, 0], ["Cl", "4e", 0, 0.109, 0.25], ["Cl", "8f", 0.1377, 0.1947, 0.622], ["Cl", "8f", 0.191, 0.4225, 0.9822]], "relaxed_in": "r²SCAN+rVV10", "starting_structure": "a calculated one from the Alexandria database"}, "values": {"electron_mass_mₑ": 22, "electron_masses_by_direction_mₑ": {"along c": 8.7, "normal to the bc plane": "over 50", "along b": "over 50"}, "electron_density_of_states_mass_mₑ": 12, "effective_density_of_conduction_states_at_300_K_per_cm3": 9.9e+20, "conduction_bottom_at": "near k = (0.45, 0, −0.06)", "distance_to_the_next_conduction_band_of_its_spin_eV": 0.0, "distance_to_the_conduction_bottom_of_the_other_spin_eV": 1.52, "hole_mass_mₑ": "over 50", "hole_masses_by_direction_mₑ": {"at 10° from c": "over 50", "along b": "over 50", "at 10° from the normal to the bc plane": "over 50"}, "hole_density_of_states_mass_mₑ": 27, "effective_density_of_valence_states_at_300_K_per_cm3": 3.6e+21, "valence_top_at": "zone-boundary point k = (0, 1, 0)", "distance_to_the_next_valence_band_of_its_spin_eV": 0.0, "distance_to_the_valence_top_of_the_other_spin_eV": 1.39}, "ground_state": {"method": "r²SCAN+rVV10", "program": "dft", "energy_above_hull_meV_per_atom": 79, "magnetic_order": "ferromagnetic", "kind_of_order_is_decided_in_this_method": false}, "notes_on_the_results": {"notes": ["Electrons, whose edge lies at a point near k = (0.45, 0, −0.06): 8.73 mₑ along c, 68 normal to the bc plane and 110 along b, with a harmonic mean of 21.7. Their density-of-states mass, that of one band with both spins which would hold as many carriers as all their valleys do, is 11.6 mₑ. At the edge's own wavevector, the next band of its spin lies 0.07 eV higher. Among the states within 0.1 eV of the edge, that vertical distance falls to zero. The other spin's edge lies about 1.52 eV higher.", "The valence band comes within 0.02 eV of its top at a point near k = (0.45, 0, −0.06) too.", "Holes, whose edge lies at the zone-boundary point k = (0, 1, 0): 2600 mₑ at 10° from c, 5700 along b and 6600 at 10° from the normal to the bc plane, with a harmonic mean of 4200. Their band comes within 0.02 eV of that edge at a point near k = (0.45, 0, −0.06), where the gap counts as direct. Their density-of-states mass, that of one band with both spins which would hold as many carriers as all their valleys do, is 27.4 mₑ. At the edge's own wavevector, the next band of its spin lies 0.01 eV lower. Among the states within 0.1 eV of the edge, that vertical distance falls to zero. The other spin's edge lies about 1.39 eV lower.", "HSE06 puts the conduction bottom at zone-boundary point k = (0.5, 0.5, 0), so the electrons' masses may differ from these.", "HSE06 puts the valence top at zone-boundary point k = (0.5, 0.5, 0), so the holes' masses may differ from these.", "The gap of these bands, 1.05 eV, is well under HSE06's, 3.49, so their edges may be other states than the real ones, or have other shapes.", "The remaining notes are on the crystal's structure and ground state.", "The crystal's relaxation moved far from the starting structure.", "The ground state's moments on plutonium are the spins alone, without the orbital moments that spin–orbit coupling brings. The real moments on plutonium, and their order, may be quite different, or they may vanish.", "The magnetic order is undecided, since the lowest states are too close to rank with confidence."], "on_the_method": {"known_error": "We have no test on magnets or on bands as narrow as its electrons' and holes', whose masses depend strongly on the functional, and whose real carriers often hop as small polarons."}}, "run_times": {"this_property": ["r²SCAN+rVV10 single point with band energies, 6 runs (16 atoms, 96 k-points, spin-polarised): from 2.0 min (bands at 76 k-points) to 5.7 min (bands at 320 k-points) on 16 vCPUs, summing to 20 min.", "BoltzTraP2, band interpolation and Boltzmann transport (16 atoms, 10 bands, 279 irreducible k-points): 6 s on 4 vCPUs (AMD EPYC).", "Together these used 5.4 vCPU-hours."]}}